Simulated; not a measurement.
{"formula": "K2Ag4S3", "space_group": "C2/m", "property": "Seebeck coefficient against doping and temperature", "of": {"carriers": "electrons"}, "method": {"name": "Boltzmann equation at a constant relaxation time, on r²SCAN's bands with spin–orbit coupling", "program": "The DFT code and BoltzTraP2 26.3.1", "known_error": "In our tests on 18 doped crystals with gaps under 1 eV in r²SCAN, it missed 76 measured coefficients by 24 μV/K in the median, and nine in ten by under 100. Our checks add no k-points between the lines that a note describes, so a value can occasionally be off by several times what they show, above all where many bands cross near an edge, as in a supercell."}, "notes": ["Each mass is that of one parabolic band with as many electrons and the same conductivity or Seebeck coefficient. Those are of the electrons alone, and count the undoped crystal's own among them.", "The values without an axis are for grains of all orientations side by side. In so low a symmetry the axes are the conductivity's principal ones, which are found anew at each doping and temperature.", "While one sign of carrier conducts, the coefficient depends on how the relaxation time changes with energy, and not on its length. The second set of values has scattering in proportion to the density of states, which in doped crystals missed measurements by more, nearly always falling short, and sometimes had the wrong sign.", "The highest power factor is sought among the dopings of 10¹⁷ to 10²¹ per cm³ that give the coefficient the carriers' own sign, and leave the Fermi level within 0.5 eV of the gap.", "Doping only moves the Fermi level in the static crystal's bands, which is crude at 10²¹ per cm³. Phonon drag and polarons are left out, and whether the crystal can be so doped or so heated isn't calculated.", "The remaining notes are on the crystal's structure and ground state.", "r²SCAN puts Cu's and Ag's filled d levels too high, so such a compound's gap is typically 0.6 to 1.1 eV too narrow, and can close."], "caution": "Some of these results are doubtful; see the notes after them.", "structure": {"cell": {"a": 17.573, "b": 4.265, "c": 11.586, "beta": 108.25}, "sites": [["K", "4i", 0.1679, 0, 0.3404], ["K", "4i", 0.3134, 0, 0.1587], ["Ag", "4i", 0.092, 0, 0.0111], ["Ag", "4i", 0.0888, 0, 0.5848], ["Ag", "4i", 0.4777, 0, 0.8677], ["Ag", "4i", 0.4868, 0, 0.6223], ["S", "4i", 0.0332, 0, 0.7753], ["S", "4i", 0.3378, 0, 0.886], ["S", "4i", 0.354, 0, 0.4595]], "relaxed_in": "r²SCAN", "starting_structure": "a measured one from the Crystallography Open Database"}, "values": {"net_doping_per_cm3": [1e+18, 1e+19, 1e+20, 1e+21], "seebeck_coefficient_microvolt_per_K": {"300 K": [-345, -164, -53, -5], "600 K": [-198, -249, -103, -18], "900 K": [-16, -166, -143, -36]}, "seebeck_coefficient_with_scattering_by_density_of_states_microvolt_per_K": {"300 K": [-287, -110, -10, 8], "600 K": [-292, -184, -34, 17], "900 K": [-171, -186, -66, 14]}, "seebeck_coefficient_by_axis_microvolt_per_K": {"best conducting": {"300 K": [-338, -157, -48, -25], "600 K": [-59, -236, -100, -43], "900 K": [132, -65, -144, -59]}, "second": {"300 K": [-352, -172, -60, 8], "600 K": [-342, -264, -112, -5], "900 K": [-221, -264, -151, -27]}, "third": {"300 K": [-349, -167, -52, 61], "600 K": [-376, -253, -94, 70], "900 K": [-296, -270, -126, 58]}}, "conductivity_over_relaxation_time_1e18_per_ohm_m_s": {"300 K": [0.082, 0.76, 5.3, 16], "600 K": [0.13, 0.64, 4.8, 16], "900 K": [0.58, 0.76, 4.0, 15]}, "conductivity_over_relaxation_time_by_axis_1e18_per_ohm_m_s": {"best conducting": {"300 K": [0.12, 1.1, 6.5, 26], "600 K": [0.2, 0.84, 5.8, 25], "900 K": [1.1, 1.1, 5.1, 24]}, "second": {"300 K": [0.075, 0.72, 5.8, 18], "600 K": [0.11, 0.64, 5.2, 17], "900 K": [0.43, 0.71, 4.5, 17]}, "third": {"300 K": [0.054, 0.51, 3.7, 4.5], "600 K": [0.071, 0.43, 3.2, 4.6], "900 K": [0.24, 0.44, 2.6, 4.5]}}, "undoped_seebeck_coefficient_microvolt_per_K": {"300 K": -62, "600 K": -15, "900 K": 9}, "undoped_seebeck_coefficient_with_scattering_by_density_of_states_microvolt_per_K": {"300 K": -504, "600 K": -259, "900 K": -164}, "undoped_seebeck_coefficient_by_axis_microvolt_per_K": {"best conducting": {"300 K": 186, "600 K": 160, "900 K": 156}, "second": {"300 K": -428, "600 K": -256, "900 K": -208}, "third": {"300 K": -592, "600 K": -378, "900 K": -297}}, "undoped_conductivity_over_relaxation_time_1e18_per_ohm_m_s": {"300 K": 0.0011, "600 K": 0.1, "900 K": 0.57}, "undoped_conductivity_over_relaxation_time_by_axis_1e18_per_ohm_m_s": {"best conducting": {"300 K": 0.002, "600 K": 0.19, "900 K": 1.1}, "second": {"300 K": 0.0007, "600 K": 0.073, "900 K": 0.41}, "third": {"300 K": 0.00046, "600 K": 0.044, "900 K": 0.23}}, "undoped_carriers_of_each_sign_per_cm3": {"300 K": 7400000000000000.0, "600 K": 9.1e+17, "900 K": 6.3e+18}, "fermi_level_above_the_conduction_band_bottom_eV": {"300 K": [-0.04, 0.04, 0.19, 0.49], "600 K": [-0.12, -0.01, 0.17, 0.49], "900 K": [-0.12, -0.07, 0.13, 0.48]}, "conductivity_mass_in_electron_masses": {"300 K": [0.34, 0.37, 0.53, 1.8], "600 K": [0.43, 0.45, 0.59, 1.8], "900 K": [0.56, 0.57, 0.7, 1.9]}, "seebeck_mass_in_electron_masses": {"300 K": [0.31, 0.32, 0.39, null], "600 K": [0.35, 0.35, 0.4, 0.29], "900 K": [0.39, 0.39, 0.42, 0.4]}, "highest_power_factor_over_relaxation_time_1e10_W_per_m_K2_s": {"300 K": 2.1, "600 K": 5.4, "900 K": 8.3}, "doping_at_that_power_factor_per_cm3": {"300 K": 1e+19, "600 K": 5e+19, "900 K": 1e+20}, "seebeck_coefficient_at_that_power_factor_microvolt_per_K": {"300 K": -139, "600 K": -145, "900 K": -145}, "gap_of_these_bands_eV": 0.37}, "ground_state": {"method": "r²SCAN", "program": "dft", "energy_above_hull_meV_per_atom": 0, "magnetic_order": "none"}, "notes_on_the_results": {"notes": ["The undoped crystal's own electrons and holes change the coefficient by 10 μV/K or more up to 10¹⁸ per cm³ at 600 K and up to 10¹⁹ at 900 K, and the second set's often at heavier doping and lower temperature too. Those values hang on the gap, and on giving electrons and holes the same relaxation time. r²SCAN usually makes a gap too narrow. HSE06 gives these bands a gap of 0.88 eV.", "The bands have a gap of 0.37 eV, against a gap of 0.38 eV without spin–orbit coupling.", "Within 0.3 eV of their bottom, the conduction bands have minima at Γ (one valley).", "The sums count the calculated bands' states within 1.2 eV of the band edges, with BoltzTraP2's limit on the Fermi function's argument (fd._FD_XMAX) set to 60. For the second set, our script finds the mean squared velocity at each energy in bins of 0.005 meV, on up to eight randomly shifted k-meshes.", "BoltzTraP2 interpolated the bands from 317 k-points that symmetry leaves distinct, and misses further points near the edges by about 1 meV. The crystal's lattice planes lie up to 11.0 Å apart, so each k-point near a band edge was put on a line of 12 across the zone, at right angles to those planes. As a check, the sums were repeated with lines of half as many, and with a Fourier series that is smoother from one line to the next, each time with other random shifts. That changes the given tables of Seebeck coefficients and conductivities by 2% or less, with a coefficient's size taken as at least 86 μV/K and at most 500. Any that it changes by over 5%, or doesn't give, is null, as is an axis's coefficient wherever its conductivity is. So is any mass or power factor that rests on one, or itself changes by over 10%, or whose best doping isn't settled. A Seebeck mass is also null where the coefficient is under 10 μV/K in size.", "The undoped values hang on the gap, and the coefficient above all on the assumption that electrons and holes have the same relaxation time. At 900 K the two sets disagree even in its sign, so the bands alone don't settle it. At 300 K they hold only for a perfect crystal, since a real one's defects can outnumber so few carriers."]}, "run_times": {"this_property": ["r²SCAN+SOC single point with band energies, 3 runs (18 atoms, 60 k-points): from 34 s (bands at 36 k-points) to 3.2 min (bands at 121 k-points) on 16 vCPUs (Intel Xeon), summing to 5.3 min.", "r²SCAN+SOC single point with band energies (18 atoms, 60 k-points, bands at 123 k-points): 3.3 min on 16 vCPUs (Intel Xeon).", "BoltzTraP2, band interpolation and Boltzmann transport, 3 runs (18 atoms, 11 bands): from 5 s (263 irreducible k-points) to 6 s (317 irreducible k-points) on 4 vCPUs (AMD EPYC), summing to 17 s.", "BoltzTraP2, band interpolation and search for valleys (18 atoms, 11 bands, 200 irreducible k-points): 2 s on 4 vCPUs (Intel Xeon).", "Together these used 2.3 vCPU-hours."]}}